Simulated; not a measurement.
{"formula": "Ba2PaNpO6", "space_group": "Fm-3m", "property": "band gap", "method": {"name": "HSE06, without phonons or spin–orbit coupling", "program": "dft", "known_error": "We have no test on such magnets, and in our tests on four magnetic dioxides of actinides HSE06 missed the measured gap by 0.3 eV on average."}, "notes": ["The least direct gap is taken within one spin.", "HSE06's band edges were sought on its k-mesh, at points where the ground state's bands lie at or near their edges, and where its own levels pointed to a narrower gap. So a place that symmetry doesn't fix is usually taken from those bands, and is only rough.", "HSE06 with spin–orbit coupling isn't set up here for magnets.", "Spin–orbit coupling, which is left out, splits a partly filled f shell, and may change this gap markedly.", "Coordinates of k are in the reciprocal axes of the conventional cell.", "The remaining notes are on the crystal's structure and ground state.", "Few compounds of Pa have been made, so a missing competing phase is likelier than usual.", "A partly filled 5f shell has several states in r²SCAN, and a calculation can end in one that is up to 0.1 eV per atom above the lowest, with another gap and another ranking of the magnetic orders.", "The ground state's moments on protactinium and neptunium are the spins alone, without the orbital moments that spin–orbit coupling brings. The real moments on protactinium and neptunium, and their order, may be quite different, or they may vanish.", "r²SCAN can give a metal moments that are too large, or that the real one lacks, and can choose the wrong order."], "caution": "The crystal's structure or ground state is in some doubt; see the notes after the results.", "structure": {"cell": {"a": 8.922}, "sites": [["Ba", "8c", 0.25, 0.25, 0.25], ["Pa", "4a", 0, 0, 0], ["Np", "4b", 0.5, 0.5, 0.5], ["O", "24e", 0.25, 0, 0]], "relaxed_in": "r²SCAN", "starting_structure": "a guess, made by putting other elements into another crystal's structure, and relaxing or resizing it with learned potentials"}, "values": {"band_gap_eV": 0.75, "gap_type": "indirect, but nearly direct", "valence_top_at": "W", "conduction_bottom_at": "L", "least_direct_gap_eV": 0.77, "least_direct_gap_at": "near k = (0.4, 0, 0)", "band_gap_with_spin_orbit_eV": null}, "ground_state": {"method": "r²SCAN", "program": "dft", "energy_above_hull_meV_per_atom": 48, "band_gap_eV": 0.0, "band_gap_with_spin_orbit_eV": 0.0, "magnetic_order": "ferromagnetic", "kind_of_order_is_decided_in_this_method": false}, "notes_on_the_results": {"notes": ["Both edges belong to the majority spin.", "The structure was relaxed as a metal's, since r²SCAN leaves it no gap.", "The remaining notes are on the crystal's structure and ground state.", "The magnetic order is undecided, since the lowest states are too close to rank with confidence.", "r²SCAN puts the filled 5f levels of protactinium and neptunium too high and the empty ones too low, which can close a gap, and then makes its magnetic order unreliable. Such salts are usually insulators, so the real crystal may well have a gap."]}, "run_times": {"this_property": ["HSE06 single point with band energies, 3 runs (10 atoms, 5×5×5 k-mesh, spin-polarised): from 4.2 min (bands at 5 k-points) to 4.9 min (bands at 6 k-points) on 16 vCPUs (Intel Xeon), summing to 13 min.", "PBEsol+U single point, 2 runs (10 atoms, 16 k-points, spin-polarised): 7 s each on 4 vCPUs (Intel Xeon).", "PBEsol+U search for the lowest filling of the orbitals (10 atoms, 16 k-points, spin-polarised, light settings): 8 s on 4 vCPUs (Intel Xeon).", "Together these used 3.6 vCPU-hours."]}}